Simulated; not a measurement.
{"formula": "Sr3Ag7Ge4", "space_group": "C2/m", "property": "Bader charges", "method": {"name": "r²SCAN, with Bader's analysis of the density", "program": "our DFT code", "known_error": "In our tests on over 100 crystals, our DFT code's and VASP's mean charges of an element differed by 0.01 e in the median, and by about 0.3 e at most, in perchlorates, where our DFT code's match a calculation with all the electrons."}, "notes": ["Sites are numbered by element in the order of the structure's list, and are given only where an element's atoms differ by 0.05 e or more.", "A Bader charge is not an oxidation state: in a salt it's usually smaller, and in an alloy it also counts how the atoms share the space.", "Our own script averages the atoms' charges, and gives any maximum of the density on a bond between two like atoms of a non-metal or metalloid to those atoms.", "Electrons between the atoms, as in an electride, count as an atom's unless the density has a maximum there."], "values": {"mean_charges_e": {"Sr": 1.39, "Ag": -0.3, "Ge": -0.51}, "charges_of_unlike_sites_e": {"Ag1": -0.31, "Ag2": -0.33, "Ag3": -0.33, "Ag4": -0.24}, "mean_basin_volumes_Å3": {"Sr": 18.7, "Ag": 22.1, "Ge": 23.3}}, "structure": {"cell": {"a": 16.825, "b": 4.533, "c": 9.866, "beta": 126.01}, "sites": [["Sr", "2a", 0, 0, 0], ["Sr", "4i", 0.3087, 0, 0.3088], ["Ag", "2c", 0, 0, 0.5], ["Ag", "4i", 0.1444, 0, 0.4056], ["Ag", "4i", 0.3196, 0, 0.9724], ["Ag", "4i", 0.4948, 0, 0.719], ["Ge", "4i", 0.1174, 0, 0.8325], ["Ge", "4i", 0.3306, 0, 0.7029]], "relaxed_in": "r²SCAN", "starting_structure": "a calculated one from the Alexandria database"}, "ground_state": {"method": "r²SCAN", "program": "our DFT code", "energy_above_hull_meV_per_atom": 88, "magnetic_order": "none"}, "run_times": {"this_property": ["Our DFT code, r²SCAN single point with Bader charges (14 atoms, 288 k-points): 20 s on 16 vCPUs (AMD EPYC)."]}}